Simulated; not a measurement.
{"material": "amorphous Si₈₈B₁₂ oxide", "nominal_atomic_percent": {"B": 4.08, "O": 65.99, "Si": 29.93}, "how_its_cells_were_made": "The learned potential PET-MAD-S 1.6 cooled 6 melts of about 100 atoms (starting temperature 4300 to 4500 K) at 120 K/ps, with its pressure corrected to DFT's, to 45% of their starting temperature, and then to 300 K in a few ps. VASP, in r²SCAN+rVV10 without spin, then relaxed each glass's atoms and volume at 0 K. Springs kept the hot anions from pairing. So fast a quench leaves more disorder than a real glass has, and the composition may really crystallise or unmix.", "cell": "Number 1 of 6. One cell's values scatter about the glass's.", "atoms_in_the_cell": {"B": 4, "O": 66, "Si": 30}, "structure": {"method": "A learned potential's quench, last relaxed in r²SCAN+rVV10 by our DFT code.", "cubic_cell_side_angstrom": 11.556, "positions_angstrom": {"B": [[2.0, 5.51, 7.4], [3.69, 9.71, 5.86], [2.48, 8.4, 1.01], [9.85, 0.29, 6.48]], "O": [[2.38, 7.88, 2.26], [10.38, 4.29, 3.08], [3.02, 9.64, 0.79], [9.65, 0.01, 5.13], [4.2, 10.23, 7.03], [1.97, 1.09, 5.07], [10.65, 1.64, 10.36], [3.4, 8.39, 5.84], [7.88, 6.21, 6.37], [8.31, 0.61, 9.29], [9.11, 7.54, 1.78], [3.2, 11.43, 10.25], [2.09, 2.35, 9.84], [3.09, 5.86, 6.65], [6.41, 5.88, 2.56], [2.02, 7.62, 11.53], [3.4, 3.32, 1.68], [6.81, 7.8, 4.56], [2.4, 4.6, 11.05], [0.93, 9.29, 9.83], [4.31, 5.68, 0.9], [4.75, 3.44, 11.06], [9.33, 7.16, 4.38], [9.73, 9.59, 3.25], [6.61, 2.51, 9.57], [1.93, 6.65, 4.48], [10.02, 10.8, 7.34], [8.66, 3.98, 7.53], [3.99, 1.35, 3.43], [8.82, 3.13, 5.02], [8.83, 6.67, 10.85], [4.65, 0.99, 5.9], [0.12, 3.28, 0.94], [3.26, 1.0, 7.95], [1.53, 1.78, 2.62], [0.22, 11.27, 3.6], [10.29, 10.7, 10.26], [10.96, 8.07, 0.0], [0.48, 6.74, 9.56], [5.21, 7.87, 2.26], [9.28, 3.26, 0.12], [1.16, 5.38, 2.34], [11.12, 2.15, 4.28], [6.33, 7.0, 11.43], [9.88, 1.59, 6.92], [11.1, 9.44, 5.42], [0.94, 0.15, 8.98], [8.69, 8.72, 6.36], [10.97, 8.33, 7.74], [4.58, 6.46, 4.52], [2.12, 4.58, 8.4], [9.86, 6.09, 8.18], [3.3, 0.69, 1.06], [0.03, 3.98, 10.01], [8.94, 2.16, 2.56], [11.47, 7.59, 2.99], [7.33, 5.97, 8.91], [7.38, 1.87, 7.07], [6.9, 2.39, 0.73], [7.08, 4.62, 11.09], [10.63, 5.61, 0.81], [1.02, 11.19, 0.04], [8.81, 0.67, 0.36], [0.77, 6.08, 7.12], [5.82, 0.3, 8.3], [3.47, 10.52, 4.77]], "Si": [[0.72, 7.92, 10.63], [9.91, 7.98, 3.12], [10.17, 9.28, 6.75], [11.29, 6.79, 8.13], [1.35, 6.86, 3.0], [9.46, 0.51, 10.43], [8.15, 7.48, 5.43], [4.53, 0.23, 7.33], [2.37, 0.87, 9.26], [7.05, 1.32, 8.57], [3.53, 0.61, 4.79], [3.08, 1.82, 2.17], [8.41, 5.56, 7.76], [9.87, 6.97, 0.47], [10.81, 3.07, 11.11], [1.65, 3.91, 9.79], [8.48, 2.13, 1.01], [3.69, 4.27, 0.41], [5.77, 7.03, 3.58], [2.65, 11.09, 0.19], [7.37, 6.09, 10.54], [8.7, 2.68, 6.58], [0.35, 10.75, 10.15], [0.81, 1.2, 3.92], [3.25, 6.86, 5.37], [11.38, 4.61, 1.83], [5.59, 6.59, 1.27], [10.56, 10.49, 4.3], [6.33, 3.21, 10.99], [9.8, 2.92, 3.73]]}}, "density": {"method": "The volume that VASP's r²SCAN+rVV10 gave after the learned potential's quench.", "known_error": "It was 4% from the measured density (root mean square) in 45 oxide glasses and dense films.", "g_per_cm3": 2.09}, "thermal_conductivity": {"method": "Calculated by the harmonic theory of Allen and Feldman, in r²SCAN+rVV10 without spin, by our plane-wave PAW DFT code. That relaxed the cell's atoms again at its volume, to 0.003 eV/Å, and found its force constants by perturbation theory, at 500 eV and Γ. They were interpolated to 4×4×4 wavevectors, with the long-ranged forces of the Born charges. A mode's diffusivity sums its couplings to the others by the heat flux, and we gave that sum's delta function a Gaussian's standard deviation of 1.6 meV, which is four spacings of the lower half of the modes. The modes have Bose–Einstein statistics, and the structure is frozen at every temperature. Anharmonicity, the long free paths of sound waves, any electrons' heat and a film's interfaces are left out.", "known_error": "It usually reads low, and it failed its check on films. For about 55 bulk oxide glasses at room temperature, it gave a median 0.8 of the measured value, and 0.65 to 1.1 for eight in ten. About a quarter of those were measured as diffusivities, which we multiplied by our own heat capacities. For 19 oxide and nitride films the median was 0.8 too, but that range was 0.5 to 1.6, and it predicted the changes between one laboratory's films no better than assuming none. In–Zn and In–Ga–Zn oxides read 0.45 to 0.75, and no oxide of Hf or Zr could be checked. Other temperatures are nearly unchecked, and the cold values can be much lower still, as Si₃N₄'s was at 100 K.", "at_300_k_w_per_m_k": 0.788, "along_x_y_and_z_at_300_k_w_per_m_k": [0.719, 0.773, 0.871], "by_temperature_w_per_m_k": {"100 K": 0.393, "150 K": 0.542, "200 K": 0.648, "250 K": 0.727, "300 K": 0.788, "400 K": 0.874, "500 K": 0.929, "600 K": 0.965}}, "dielectric_response": {"method": "Perturbation theory in r²SCAN+rVV10 by our DFT code, on a shifted 2×2×2 mesh, with the ions' part from the harmonic modes at Γ. One soft mode can dominate that part in a cell.", "known_error": "These weren't themselves checked against measurements. In 356 oxide cells both constants were a median 2% above those of a method in VASP, whose static constant erred by about 25% against measured oxides. That one was 1.6 to 1.8 times too high for five of nine films with much La or Zr, and only 0.4 to 0.6 of the four highest measured constants, those of Nb₂O₅, SrTa₂O₆, LaLuO₃ and a bismuth borate.", "electronic_dielectric_constant": 2.07, "static_dielectric_constant": 3.51, "mean_born_charges_e": {"B": 2.19, "O": -1.56, "Si": 3.14}}, "run_times": ["r²SCAN+rVV10 relaxation, perturbation theory with a field and Allen–Feldman sums in our DFT code (100 atoms): 531 s on 16 vCPUs (AMD EPYC)."]}